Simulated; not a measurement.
{"formula": "BeAs2", "space_group": "P2_1/c", "property": "refractive index and optical absorption", "method": {"name": "r²SCAN by independent particles, moved to HSE06's gap, without excitons, local fields, phonons or spin–orbit coupling", "program": "dft", "known_error": "In our tests on 54 crystals with direct gaps over 1.2 eV, it missed the refractive index measured below the gap by 3% on average, while Abbe numbers were about a quarter too high, and absorption near the edge was often only half the measured."}, "notes": ["The onsets share the error of HSE06's gap. In our tests on 150 semiconductors to which it gave 1 to 4 eV, HSE06 missed the measured gap by 0.3 eV on average, and was up to about 1 eV too narrow in ionic ones."], "caution": "Some of these results are doubtful; see the notes after them.", "values": {"refractive_index_at_long_wavelengths": 3.16, "electronic_permittivity": 9.99, "refractive_index_at_589_nm": 3.5, "refractive_index_at_589_nm_by_polarisation": {"along c": 3.35, "along b": 3.5, "perpendicular to the bc plane": 3.65}, "birefringence_at_long_wavelengths": 0.135, "birefringence_at_589_nm": 0.301, "abbe_number": null, "onset_of_direct_absorption_at_1_per_μm_eV": 1.61, "onset_above_band_gap_eV": 0.19, "onset_of_direct_absorption_at_10_per_μm_eV": 2.71, "direct_absorption_at_589_nm_per_μm": 4.2, "efficiency_of_an_ideal_solar_cell_0.5_μm_thick_by_direct_absorption_percent": 26.2}, "structure": {"cell": {"a": 8.656, "b": 7.284, "c": 7.528, "beta": 102.58}, "sites": [["Be", "4e", 0.0925, 0.2488, 0.3983], ["Be", "4e", 0.3852, 0.5955, 0.7214], ["As", "4e", 0.0465, 0.7472, 0.3865], ["As", "4e", 0.241, 0.5046, 0.4462], ["As", "4e", 0.2394, 0.5073, 0.9234], ["As", "4e", 0.3983, 0.5861, 0.224]], "relaxed_in": "r²SCAN", "starting_structure": "a guess, made by putting other elements into another crystal's structure, and relaxing or resizing it with learned potentials"}, "ground_state": {"method": "r²SCAN", "program": "dft", "energy_above_hull_meV_per_atom": 0, "magnetic_order": "none"}, "notes_on_the_results": {"notes": ["Every transition is moved up by 0.37 eV, which makes the least direct gap 1.48 eV, as in HSE06. The band gap in HSE06 is 1.41 eV, and without phonons nothing is absorbed between the two.", "The transition across r²SCAN's least direct gap, at Γ, is forbidden or nearly so: its Kane energy 2|p|²/m is under 0.01 eV. The first transition at that point whose mean Kane energy is 1 eV or more lies 0.05 eV higher.", "Some polarisation reaches 1 per μm at 1.54 eV, and at 1.89 eV all of them do, a spread of 0.34 eV. The first polarisation lies at 8° from c and the last along b, 90° apart.", "Up to 8 eV, the mean ε₂, smoothed, has a peak of 16 at 4.5 eV.", "Light of 589 nm lies above the direct gap, so the index there is the real part of a complex one, which we haven't tested and which can change fast with the wavelength. The mean index rises by 0.2489 from 656 to 486 nm, for an Abbe number of 10.1, which doesn't count, since the crystal absorbs at or near those wavelengths.", "Sunlight (AM1.5G) offers 32.3 mA/cm² above the band gap of 1.41 eV, of which a film 500 nm thick on a mirror, with no reflection at its front, absorbs 25.6 by direct transitions. With only the radiative loss of a perfect absorber with that gap, a film's efficiency would be 26.2%.", "The remaining notes are on the crystal's structure and ground state.", "At its size, the gap in r²SCAN is typically 20 to 40% too narrow, by our tests, and can be under half the real one."]}, "run_times": {"this_property": ["HSE06 single point with band energies (24 atoms, 36 k-points, bands at 4 k-points): 45 s on 32 vCPUs (AMD EPYC).", "r²SCAN single point with independent-particle optics, 2 runs (24 atoms, 40 k-points): 36 s (1 k-point for the optics, 34 empty bands) and 26 min (90 empty bands) on 4 vCPUs (AMD EPYC).", "Together these used 2.2 vCPU-hours."]}}